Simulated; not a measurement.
{"formula": "Ca2AsP", "space_group": "P-6m2", "property": "effective masses", "method": {"name": "r²SCAN+rVV10 without spin–orbit coupling or phonons, as the bare bands' conductivity masses, averaged over each edge's carriers at 300 K", "program": "The DFT code and BoltzTraP2 26.3.1"}, "notes": ["A carrier's mass is the harmonic mean over directions.", "The distance to the next band is the least at one k-point, among the states within 0.1 eV of the edge.", "Spin–orbit coupling splits a degenerate valence top, and can make the holes' density-of-states mass lighter."], "caution": "Some of these results are doubtful; see the notes after them.", "structure": {"cell": {"a": 4.532, "c": 11.193}, "sites": [["Ca", "1a", 0, 0, 0], ["Ca", "1d", "1/3", "2/3", 0.5], ["Ca", "2i", "2/3", "1/3", 0.2441], ["As", "2g", 0, 0, 0.3848], ["P", "2h", "1/3", "2/3", 0.1039]], "relaxed_in": "r²SCAN+rVV10", "starting_structure": "a calculated one from the Alexandria database"}, "values": {"electron_mass_mₑ": 0.38, "electron_masses_by_direction_mₑ": {"in the ab plane": 0.57, "along c": 0.23}, "electron_density_of_states_mass_mₑ": 0.45, "effective_density_of_conduction_states_at_300_K_per_cm3": 7.6e+18, "conduction_bottom_at": "Γ", "distance_to_the_next_conduction_band_eV": 0.32, "hole_mass_mₑ": 0.41, "hole_density_of_states_mass_mₑ": 0.61, "effective_density_of_valence_states_at_300_K_per_cm3": 1.2e+19, "valence_top_at": "Γ", "distance_to_the_next_valence_band_eV": 0.0}, "ground_state": {"method": "r²SCAN+rVV10", "program": "dft", "energy_above_hull_meV_per_atom": 17, "magnetic_order": "none"}, "notes_on_the_results": {"notes": ["Two bands meet at the valence top, to within 5 meV.", "The gap of these bands, 0.39 eV, is well under HSE06's with spin–orbit coupling, 0.71, so a light band's mass is probably too light.", "The remaining notes are on the crystal's structure and ground state.", "In r²SCAN+rVV10, a gap as narrow as this crystal's is often half the real one, or less."], "on_the_method": {"known_error": "These bands' gap is far from HSE06's, which our tests don't cover, and a light band's mass can then be off by a factor of two or more."}}, "run_times": {"this_property": ["r²SCAN+rVV10 single point with band energies, 2 runs (8 atoms, 147 k-points): 13 s (bands at 36 k-points) and 13 s (bands at 33 k-points) on 4 vCPUs (AMD EPYC).", "r²SCAN+rVV10 single point with band energies, 4 runs (8 atoms, 147 k-points): from 8 s (bands at 149 k-points) to 12 s (bands at 320 k-points) on 16 vCPUs (AMD EPYC), summing to 44 s.", "BoltzTraP2, band interpolation and Boltzmann transport (8 atoms, 4 bands, 333 irreducible k-points): 26 s on 4 vCPUs (AMD EPYC).", "Together these used 15 vCPU-minutes."]}}